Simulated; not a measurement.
{"formula": "CsH", "space_group": "Fm-3m", "property": "relaxed structure and ground state", "method": {"name": "LAK", "program": "VASP 6.6.1", "in_general": "The crystal is relaxed with density functional theory in VASP, a plane-wave PAW code, using LAK, a meta-GGA functional, with spin. DFT starts from a learned potential's guess (PET-MAD or PET-OMat) where that lies near the starting structure, and from the starting structure too where the guess goes far. A few collinear magnetic orders are tried wherever a moment survives, and the relaxation keeps the starting symmetry unless such an order lowers it. All this is at 0 K, for perfectly ordered crystals, without zero-point energy, spin–orbit coupling, a Hubbard U or long-range dispersion forces. VASP gives the energies, forces and stresses, and our own optimiser moves the atoms and the cell, with the stress corrected for the finite cutoff."}, "values": {"volume_Å3_per_atom": 32.3, "density_g_per_cm3": 3.44, "formation_energy_eV_per_atom": -0.296, "band_gap_eV": 2.64, "least_direct_gap_eV": 2.64, "magnetic_order": "none"}, "structure": {"cell": {"a": 6.369}, "sites": [["Cs", "4a", 0, 0, 0], ["H", "4b", 0.5, 0.5, 0.5]], "relaxed_in": "LAK", "starting_structure": "a measured one from the Crystallography Open Database", "before_relaxation": {"space_group": "Fm-3m", "cell": {"a": 6.376}, "sites": [["Cs", "4a", 0, 0, 0], ["H", "4b", 0.5, 0.5, 0.5]]}}, "measured": ["Measured at an unlisted temperature: a = 6.376 Å (Wyckoff, Crystal Structures, volume 1, 1963; COD 9008622). The relaxed volume is 0.3% smaller."], "notes_on_the_results": {"notes": ["Relaxed CsH: space group Fm-3m, 2 atoms in the primitive cell, 32.30 Å³ per atom, 3.44 g/cm³", "Neighbours: Cs has 6 H at 3.18 Å [CsH₆ octahedron]. H has 6 Cs at 3.18 Å.", "Formation energy: −0.296 eV per atom, from bcc Cs (space group Im-3m) and H₂ molecules.", "Magnetism: no moments survive from a start with parallel spins.", "Band gap (LAK): 2.64 eV, direct, at L."]}, "run_times": {"this_calculation": ["VASP, LAK single point, 2 runs (2 atoms): 15 s (7×7×7 k-mesh) and 17 s (4×4×4 k-mesh, spin-polarised, light settings) on 4 vCPUs (AMD EPYC).", "The learned potential PET-OMat, finite-difference Hessian to precondition DFT's relaxation (2 atoms): 9 s on 4 vCPUs (AMD EPYC).", "VASP, LAK relaxation (2 atoms, 4×4×4 k-mesh, 3 steps): 35 s on 4 vCPUs (AMD EPYC).", "VASP, LAK single point with band energies (2 atoms, 5×5×5 k-mesh, bands at 67 k-points): 57 s on 4 vCPUs (AMD EPYC).", "Together these used 8.9 vCPU-minutes."]}}